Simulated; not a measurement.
{"material": "amorphous Si₆₁Al₂₄Ca₁₅ oxynitride with 16% N", "family": "silicate glasses and oxynitrides", "design": {"base": "Si", "second": "Ca", "second_percent": 15, "third": "Al", "third_percent": 24, "fourth": null, "fourth_percent": 0, "nitrogen": 16}, "nominal_atomic_percent": {"Al": 9.22, "Ca": 5.77, "N": 9.85, "O": 51.72, "Si": 23.44}, "method": "The learned potential PET-MAD-S 1.6 cooled 6 melts of about 101 atoms (starting temperature 4000 to 4400 K) at 89 to 97 K/ps, with its pressure corrected to DFT's, to 45% of their starting temperature, and then to 300 K in a few ps. r²SCAN+rVV10 then relaxed each glass's atoms and volume at 0 K. Springs kept the hot anions from pairing. So fast a quench leaves more disorder than a real glass has, and the composition may really crystallise or unmix. VASP then calculated the cells in r²SCAN+rVV10 at one k-point, without spin. A learned potential proposes how the ions follow a strain or a field, and directions in which it slides are pinned. That can leave one cell's modulus a fifth too high. The moduli are Voigt's averages, an upper bound. Neighbours are counted within 1.32 times the cation's usual distance to its three nearest anions, and their means are over the cations. The mean bond length averages each kind of bond's median. The formation energy is from the elements' crystals and molecules, with no correction. The electrons' responses are plain r²SCAN's. The spectrum is of independent electrons on a finer mesh, with the empty bands raised by HSE06's shift. Tauc's line is fitted where α is 30,000 to 200,000 per cm, and no gap is given where it ends well below the cells' lowest transitions. The index is at 633 nm, from ε∞ in a finite field, with that spectrum's dispersion.", "check_against_measurements": {"summary": "Against measurements on dense films and bulk glasses of oxides and oxynitrides, this method's mean error, and its root-mean-square error in a change, were: density 1% low and 5% (45 cases); Young's modulus 18% low and 21% (29 cases); index 1% high and 3% (34 cases); dielectric constant κ 3% low and 37% (76 cases); Tauc gap 13% low and 23% (31 cases, and 1 with no value). Over amorphous materials of all sorts, they were 1% high and 2% for 50 bond lengths, and 1% high and 13% for 53 coordination numbers. No formation energy or thermal conductivity was compared.", "properties": {"density": {"bar": "met", "least_change_taken_as_resolved": "12%"}, "Young's modulus": {"bar": "missed, with an error in a change of 21% (23% among films), against a bar of 11% and 64% for predicting no change", "least_change_taken_as_resolved": "26%"}, "refractive index": {"bar": "missed, with an error in a change of 4.1% among films, against a bar of 3.5% and 19% for predicting no change", "least_change_taken_as_resolved": "7%"}, "dielectric constant κ": {"bar": "missed, with an error in a change of 37% (45% among films), against a bar of 15% and 90% for predicting no change", "least_change_taken_as_resolved": "57%"}, "Tauc gap": {"bar": "missed, with an error in a change of 23%, against a bar of 9% and 39% for predicting no change", "least_change_taken_as_resolved": "26%"}, "mean bond length": {"bar": "missed, with an error in a change of 2.7% among films, against a bar of 2% and 22% for predicting no change", "least_change_taken_as_resolved": "4%"}, "mean coordination number": {"bar": "missed, with an error in a change of 13% (15% among films), against a bar of 10% and 69% for predicting no change", "least_change_taken_as_resolved": "17%"}}}, "density_g_per_cm3": {"mean": 2.645, "standard_error": 0.061, "cells": 6}, "youngs_modulus_gpa": {"mean": 94.667, "standard_error": 5.2, "cells": 6}, "refractive_index": {"mean": 1.624, "standard_error": 0.016, "cells": 4}, "static_dielectric_constant": {"mean": 6.695, "standard_error": 0.351, "cells": 4}, "tauc_gap_ev": {"mean": 5.727, "standard_error": 0.046, "cells": 4}, "mean_coordination": {"mean": 4.322, "standard_error": 0.044, "cells": 6}, "mean_bond_length_angstrom": {"mean": 1.839, "standard_error": 0.007, "cells": 6}, "formation_energy_ev_per_atom": {"mean": -2.748, "standard_error": 0.008, "cells": 6}, "neighbours": {"Al": {"N": {"number": 0.768, "median_distance_angstrom": 1.878}, "O": {"number": 3.375, "median_distance_angstrom": 1.774}}, "Ca": {"N": {"number": 0.8, "median_distance_angstrom": 2.498}, "O": {"number": 5.114, "median_distance_angstrom": 2.408}}, "N": {"Al": {"number": 0.717, "median_distance_angstrom": 1.878}, "Ca": {"number": 0.467, "median_distance_angstrom": 2.498}, "Si": {"number": 2.133, "median_distance_angstrom": 1.703}}, "O": {"Al": {"number": 0.604, "median_distance_angstrom": 1.774}, "Ca": {"number": 0.572, "median_distance_angstrom": 2.408}, "Si": {"number": 1.406, "median_distance_angstrom": 1.63}}, "Si": {"N": {"number": 0.901, "median_distance_angstrom": 1.703}, "O": {"number": 3.099, "median_distance_angstrom": 1.63}}}, "spectrum": {"note": "Near and below the gap it includes the defect states that so fast a quench leaves.", "photon_energy_ev": [4.7, 5.2, 5.7, 6.2, 6.7, 7.2, 7.7, 8.2, 8.7], "epsilon_2": [0.002, 0.009, 0.035, 0.095, 0.21, 0.432, 0.683, 0.991, 1.35]}, "notes_on_the_results": {"remarks": ["HSE06's highest filled and lowest empty levels at Γ, which may be a defect's, lie 4.72, 4.69, 4.54, 4.62 eV apart in the cells. It puts the six levels on each side of the gap 1.04 eV further apart, on average, than r²SCAN does.", "Tauc's line is fitted to the cells' mean r²SCAN spectrum of independent electrons, raised by that much, where α is 30,000 to 200,000 cm⁻¹. α first reaches 10,000 cm⁻¹ at 5.90 eV and 100,000 cm⁻¹ at 7.40 eV.", "The cells' own indices are 1.626, 1.587, 1.665, 1.616, and those cells' mean density is 2.602 g/cm³."]}, "run_times": ["melt and quench on the learned potential PET-MAD-S 1.6, 6 runs (99 to 104 atoms): 3,558 to 4,304 s each on 4 vCPUs (Intel Xeon).", "r²SCAN+rVV10 relaxation in VASP, 6 runs (99 to 104 atoms): 235 to 474 s each on 16 vCPUs (AMD EPYC, Intel Xeon).", "r²SCAN response to a field in VASP, 4 runs (99 to 104 atoms): 975 to 1,500 s each on 16 vCPUs (AMD EPYC).", "r²SCAN+rVV10 force constants in VASP, 4 runs (99 to 104 atoms): 370 to 482 s each on 16 vCPUs (Intel Xeon).", "r²SCAN+rVV10 elastic constants in VASP, 6 runs (99 to 104 atoms): 640 to 1,042 s each on 16 vCPUs (AMD EPYC, Intel Xeon).", "HSE06 levels in VASP, 4 runs (99 to 104 atoms): 138 to 177 s each on 16 vCPUs (AMD EPYC, Intel Xeon).", "r²SCAN optical spectrum in VASP, 4 runs (99 to 104 atoms): 387 to 557 s each on 16 vCPUs (Intel Xeon).", "r²SCAN response to a field in VASP (again, by damped steps, as the Born charges had missed their sum rule), 2 runs (99 to 102 atoms): 1,573 to 2,002 s each on 16 vCPUs (AMD EPYC)."]}